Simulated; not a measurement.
{"formula": "NiFe2O4", "space_group": "Imma", "property": "the electronic and static permittivities, Born charges and optical vibrations at Γ", "method": {"name": "the dielectric response, starting from the crystal as relaxed in r²SCAN", "program": "our DFT code", "run_in": "PBEsol+U", "as_run": ["Perturbation theory here doesn't take r²SCAN with spin, so the crystal was relaxed again in PBEsol+U, with a U of 3.5 eV on Fe and 6.2 eV on Ni. Its cell is then 1.3% larger, and its gap on the k-mesh is 1.11 eV."], "in_general": "Perturbation theory gives the electronic permittivity and Born charges, without dispersion corrections. Where it can't take the ground state's functional, the crystal is relaxed in another. Harmonic vibrations give the ions' part. Against measurements, r²SCAN's electronic permittivity was typically 5% off (HSE06's 2%), at worst 31% high or 66% low, and the top frequency 3%. Across 120 crystals, r²SCAN's static permittivity was typically 4% off below 20, and 21% above. Our DFT code gives the electrons' response and force constants. A repeat uses VASP. Our own scripts take slopes where VASP gives only forces or Berry phases, impose symmetry and sum rules, find the modes, and apply Gonze and Lee's formulas.", "caveats": ["In our tests on other crystals, without a U, PBEsol's electronic permittivity was typically 10% above measurement, and more at narrow gaps.", "The real crystal is a cubic inverse spinel, with Ni and Fe mixed on the octahedral sites. This is an ordered model of it, in Imma, whose a and b axes lie at 45° to the cube's."]}, "notes": ["Our DFT code calculated the response to a field and the vibrations at Γ by perturbation theory in PBEsol+U, for the relaxed crystal, in its magnetic order."], "values": {"electronic_permittivity": 6.88, "static_permittivity": 15.7, "refractive_index": 2.623, "birefringence": 0.05, "lowest_optical_vibration_at_Γ_in_cm⁻¹": 139, "highest_vibration_at_Γ_without_the_longitudinal_shift_in_cm⁻¹": 677, "highest_vibration_at_Γ_with_the_longitudinal_shift_in_cm⁻¹": 677}, "structure": {"cell": {"a": 5.886, "b": 5.885, "c": 8.264}, "sites": [["Ni", "4a", 0, 0, 0], ["Fe", "4c", 0.25, 0.25, 0.25], ["Fe", "4e", 0, 0.25, 0.6223], ["O", "8h", 0, 0.0136, 0.2479], ["O", "8i", 0.2403, 0.25, 0.0083]], "relaxed_in": "r²SCAN", "starting_structure": "a calculated one from the Materials Project"}, "notes_on_the_results": {"notes": ["Perturbation theory here doesn't take r²SCAN with spin, so the crystal was relaxed again in PBEsol+U, with a U of 3.5 eV on Fe and 6.2 eV on Ni. Its cell is then 1.3% larger, and its gap on the k-mesh is 1.11 eV. In our tests on other crystals, without a U, PBEsol's electronic permittivity was typically 10% above measurement, and more at narrow gaps.", "Electronic permittivity ε∞, with the ions held: 6.94 along a, 6.73 along b and 6.99 along c, with a mean of 6.88. Well below the gap and above the vibrations, the mean gives a refractive index of 2.623, and the birefringence is 0.050.", "Born charges in e, as means over directions: Ni +2.00 (principal values +1.61, +2.17 and +2.21), Fe1 +3.85 (principal values +3.32, +3.88 and +4.35), Fe2 +3.26, O1 −2.36 (principal values −3.24, −2.17 and −1.67), O2 −2.19 (principal values −3.20, −1.88 and −1.50).", "Static permittivity, with the ions free and the cell held: 18.2 along a, 13.8 along b and 15.0 along c, with a mean of 15.7. Of the 8.77 that the ions add to the mean, 1.87 comes from the vibration at 321 cm⁻¹ (kinetic energy 54% O, 30% Ni and 15% Fe), 1.10 from that at 363 cm⁻¹ (72% O, 18% Ni and 10% Fe) and 1.00 from that at 358 cm⁻¹ (47% O, 33% Ni and 20% Fe). The lowest vibration that adds 0.1 or more is at 142 cm⁻¹ (67% Fe and 25% Ni), and adds 0.36. The polar vibrations' mean frequency, weighted by what each adds and taken over inverse squares, is 299 cm⁻¹.", "Optical vibrations at Γ, without the longitudinal shift, run from 139 to 677 cm⁻¹, and number 39. The lowest one's kinetic energy is 71% Fe and 21% Ni, and the highest one's 100% O. With the field that a long polar wave brings, the polar vibrations reach 675 cm⁻¹ at most, so the highest frequency is still the 677 of one that isn't polar."]}, "run_times": {"this_calculation": ["Our DFT code, PBEsol+U single point, 2 runs (14 atoms, spin-polarised): 14 s (4×4×4 k-mesh) and 36 s (300 k-points) on 4 vCPUs (AMD EPYC).", "Our DFT code, PBEsol+U relaxation (14 atoms, 4×4×4 k-mesh, spin-polarised, 5 steps): 44 s on 4 vCPUs (AMD EPYC).", "Our DFT code, PBEsol+U single point with band energies (14 atoms, 300 k-points, bands at 93 k-points, spin-polarised): 22 s on 16 vCPUs (Intel Xeon).", "Our DFT code, PBEsol+U single point with band energies (14 atoms, 300 k-points, bands at 4 k-points, spin-polarised): 30 s on 4 vCPUs (AMD EPYC).", "Our DFT code, PBEsol+U DFPT Γ-point phonons, permittivity and Born charges with their ground state (14 atoms, 5×5×5 k-mesh, 6×6×6 k-mesh for the field's response in a reduced basis, spin-polarised): 4.8 min on 16 vCPUs (AMD EPYC).", "Together these used 91 vCPU-minutes."]}}